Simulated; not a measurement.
{"formula": "Ba6NiPt", "space_group": "P-31c", "property": "Bader charges", "method": {"name": "r²SCAN, with Bader's analysis of the density", "program": "our DFT code", "known_error": "In our tests on over 100 crystals, our DFT code's and VASP's mean charges of an element differed by 0.01 e in the median, and by about 0.3 e at most, in perchlorates, where our DFT code's match a calculation with all the electrons."}, "notes": ["A Bader charge is not an oxidation state: in a salt it's usually smaller, and in an alloy it also counts how the atoms share the space.", "Our own script averages the atoms' charges, and gives any maximum of the density on a bond between two like atoms of a non-metal or metalloid to those atoms.", "The values leave out spin–orbit coupling.", "The remaining notes are on the crystal's structure and ground state.", "r²SCAN can give a metal moments that are too large, or that the real one lacks, and can choose the wrong order."], "caution": "Some of these results are doubtful; see the notes after them.", "values": {"mean_charges_e": null}, "structure": {"cell": {"a": 7.806, "c": 14.857}, "sites": [["Ba", "12i", 0.0144, 0.3338, 0.1243], ["Ni", "2b", 0, 0, 0], ["Pt", "2c", "1/3", "2/3", 0.25]], "relaxed_in": "r²SCAN", "starting_structure": "a calculated one from the Alexandria database"}, "ground_state": {"method": "r²SCAN", "program": "our DFT code", "energy_above_hull_meV_per_atom": 45, "magnetic_order": "ferrimagnetic", "kind_of_order_is_decided_in_this_method": false}, "notes_on_the_results": {"notes": ["A run for this analysis departs from the ground state's: a moment differs by 0.21 μB. So one of the two isn't converged, or they are in different states. For that reason its figures, which follow, don't count as the crystal's values.", "Bader charges, in e, as each element's mean: Ba +0.64, Ni −1.81 and Pt −2.01.", "The atoms' regions have mean volumes, in Å³, of: Ba 49.5, Ni 45.8 and Pt 49.0.", "The remaining notes are on the crystal's structure and ground state.", "The magnetic order is undecided, since the lowest states are too close to rank with confidence.", "In its magnetic order, a distortion shifts atoms by up to 0.02 Å, which is averaged out in the structure that is given."]}, "run_times": {"this_property": ["Our DFT code, r²SCAN single point with Bader charges, 2 runs (32 atoms, 75 k-points, spin-polarised): 17 to 24 min each on 16 vCPUs (AMD EPYC)."]}}